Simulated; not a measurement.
{"formula": "SrCa5S6", "space_group": "C2/m", "property": "point defect", "of": {"defect": "interstitial Ca"}, "method": {"name": "r²SCAN supercell at one k-point, searched from several starting structures in PBEsol, corrected for its size, and set against HSE06's band edges", "program": "VASP 6.6.1, with our DFT code for the band edges and the permittivity, and pydefect 0.10.1 for the correction"}, "notes": ["Charges from +2 to 0 were calculated, in a supercell of 48 atoms whose images lie 10.8 Å apart. There, at one mean-value k-point, away from Γ, VASP relaxed seven defect structures with PBEsol, and then, with r²SCAN, the best at each charge that the defect held. A relaxation stops, often at its first step in the second functional, once it is predicted to gain under 4 meV more in the first or 8 meV in the second, and that gain is counted. One that runs out of steps may have up to 50 meV left. The size correction (after Kumagai and Oba) uses a static permittivity of 11.0.", "Only its likeliest places were calculated, so a lower one may have been missed. Only the nearest neighbours are listed, so longer bonds may be left out. HSE06 often makes so wide a gap too narrow, by a few tenths of an eV or, in the widest, by over 2 eV, so levels may lie further from one edge or both than is given, and one just inside the true gap may be missed. The edges' error also passes into the formation energies of charged states, and of those with a shallow or localised carrier.", "The remaining notes are on the crystal's structure and ground state.", "The gap in r²SCAN is typically 20 to 30% too narrow, by our tests."], "caution": "Some of these results are doubtful; see the notes after them.", "values": {"host_band_gap_eV": 3.42, "stable_charges": [2, 1, 0], "further_charges_may_be_stable": true, "transition_levels": [{"charges": "+2/+1", "above_valence_band_eV": 3.23, "below_conduction_band_eV": 0.19, "kind": "shallow donor"}, {"charges": "+1/0", "above_valence_band_eV": 3.38, "below_conduction_band_eV": 0.05, "kind": "shallow donor"}], "formation_energy_with_fermi_level_at_valence_band_top_eV": {"+2": -1.71, "+1": 1.52, "0": 4.9}, "formation_energy_with_fermi_level_in_mid_gap_eV": 1.71, "growth_for_these_energies": {"favours_the_defect": "most", "chemical_potentials_from_elements_at_0_K_eV": {"Ca": 0.0}, "in_equilibrium_with": ["the phases into which the crystal would decompose, in its place", "elemental Ca"]}, "opposite_growth": {"chemical_potentials_from_elements_at_0_K_eV": {"Ca": -4.92}, "in_equilibrium_with": ["the phases into which the crystal would decompose, in its place", "elemental S", "solid CaS from the Materials Project"], "adds_to_formation_energy_eV": 4.92}}, "structure": {"cell": {"a": 7.053, "b": 12.215, "c": 7.05, "beta": 109.49}, "sites": [["Sr", "2a", 0, 0, 0], ["Ca", "2d", 0, 0.5, 0.5], ["Ca", "4g", 0, 0.3331, 0], ["Ca", "4h", 0, 0.1664, 0.5], ["S", "4i", 0.2561, 0, 0.7447], ["S", "8j", 0.2446, 0.3294, 0.746]], "relaxed_in": "r²SCAN", "starting_structure": "a calculated one from the Alexandria database"}, "ground_state": {"method": "r²SCAN", "program": "our DFT code", "energy_above_hull_meV_per_atom": 10, "magnetic_order": "none"}, "notes_on_the_results": {"notes": ["Aligned by the mean electrostatic potential, HSE06's valence-band top lies 0.40 eV below r²SCAN's, and its conduction-band bottom 0.20 eV above r²SCAN's, whose gap is 2.82 eV with the supercell's settings. Unless it is said below, a deep level stays put while those edges move, so its depth changes by that edge's shift.", "The level (+2/+1) is shallow: no deeper state of its electron was found by a search that began in PBEsol, and a hydrogen-like model with a calculated band mass of 0.43 free-electron masses binds it by roughly 0.19 eV. The level (+1/0) is shallow: no deeper state of its electron was found by a search that began in PBEsol, and a hydrogen-like model with a calculated band mass of 0.43 free-electron masses binds it by roughly 0.048 eV.", "At a charge of +2, it has 4 S at 2.54 Å and 4 Ca at 2.93 to 2.96 Å.", "At a charge of 0 it or the atoms near it can rearrange, but the best such structure that was found misses being stable by 0.31 eV where it comes nearest: it has 4 S at 2.55 to 2.58 Å, 1 Sr at 2.87 Å and 3 Ca at 2.89 Å.", "These energies put the crystal 10 meV per atom above its competing phases of other formulas, which is within the functional's error, so it is taken as level with them, which narrows the chemical potentials' range or fixes them.", "No run was made at a negative charge, since the search stops where PBEsol shows no level of the defect's own for more electrons, so such a state isn't ruled out.", "With the Fermi level less than 0.86 eV above the valence-band top its energy is below zero, so it would form until it had pushed the Fermi level back."], "on_the_method": {"known_error": "This sort of defect wasn't checked systematically, but donors' levels deeper than 0.1 eV were 0.4 eV from measured ones on average, and anion vacancies' 0.6 eV; formation energies were 0.5 eV off for Schottky and Frenkel pairs, nearly all in halides, and a like calculation of neutral oxygen vacancies was 0.8 eV off."}}, "run_times": {"this_property": ["Our DFT code, r²SCAN single point (12 atoms, 36 k-points): 7 s on 4 vCPUs (AMD EPYC).", "Our DFT code, HSE06 single point with band energies (12 atoms, 36 k-points, bands at 1 k-point): 30 s on 16 vCPUs (AMD EPYC).", "Our DFT code, r²SCAN single point with band energies (12 atoms, 4×4×4 k-mesh, bands at 4 k-points): 8 s on 4 vCPUs (AMD EPYC).", "Our DFT code, r²SCAN DFPT Γ-point phonons, permittivity and Born charges with their ground state (12 atoms, 36 k-points, further k-points of its own for the field's response): 26 s on 16 vCPUs (AMD EPYC).", "pydefect, finite-size charge corrections, 7 runs: 3 to 4 s each on 4 vCPUs (AMD EPYC), summing to 22 s.", "Its runs, timed or not, include those on the perfect crystal, and any on an element, but not those behind its hull of competing phases."]}}